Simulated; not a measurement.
{"formula": "Sr6Se5", "space_group": "C2/m", "property": "relaxed structure and formation energy", "method": {"name": "r²SCAN+rVV10", "program": "dft", "known_error": "On compounds with a large volume per atom in our tests, it missed measured formation enthalpies by 0.06 eV per atom and volumes by 1.7% on average. Its competing phases and elements may have used any of our builds. Put on one zero, their energies agreed within 0.13 meV per atom in nine of ten, but about one magnetic run in fifty ended in another state."}, "notes": ["A learned potential took the relaxation's first steps, and DFT finished it. No distortion of lower symmetry was looked for, except any that an order of spins or orbitals brings, so the crystal may be unstable against one.", "The hull is built from a list of measured and predicted phases of these elements, in the same method. Most of those were relaxed by a learned potential and then loosely by DFT, which in a few left the potential's cell as it was.", "A label such as Sr1 counts that element's sites, in the structure's order.", "The formation energy is relative to fcc Sr (ferromagnetic in r²SCAN+rVV10, unlike the real metal; the moments lower that metal by about 8 meV per Sr atom) and trigonal Se.", "Our list of phases has no other structure of this formula, so none was compared."], "caution": "Some of these results are doubtful; see the notes after them.", "structure": {"cell": {"a": 7.625, "b": 13.206, "c": 7.627, "beta": 109.5}, "sites": [["Sr", "4i", 0.252, 0, 0.7492], ["Sr", "8j", 0.2482, 0.3346, 0.7484], ["Se", "2a", 0, 0, 0], ["Se", "4g", 0, 0.3322, 0], ["Se", "4h", 0, 0.1665, 0.5]], "relaxed_in": "r²SCAN+rVV10", "before_relaxation": {"source": "a guess, made by putting other elements into a known structure and scaling its cell", "space_group": "C2/m", "cell": {"a": 7.711, "b": 13.354, "c": 7.714, "beta": 109.5}, "sites": [["Sr", "4i", 0.2509, 0, 0.7498], ["Sr", "8j", 0.2493, 0.3338, 0.749], ["Se", "2a", 0, 0, 0], ["Se", "4g", 0, 0.3329, 0], ["Se", "4h", 0, 0.1666, 0.5]]}}, "values": {"formation_energy_eV_per_atom": -2.128, "energy_above_hull_meV_per_atom": 43, "cohesive_energy_eV_per_atom": 4.42, "band_gap_eV": 0.41, "gap_is_direct": false, "least_direct_gap_eV": 0.47, "density_g_per_cm3": 4.22, "volume_Å3_per_atom": 32.91, "magnetic_order": "none", "dimensions_of_bonding": 3, "is_polar": false, "nearest_neighbours_Å": {"Sr–Se": 3.11}, "neighbours": {"Sr1": "5 Se (2 at 3.11, 2 at 3.12 and 1 at 3.13 Å) [SrSe₅ square pyramid]", "Sr2": "5 Se (2 at 3.11 and 3 at 3.12 Å) [SrSe₅ square pyramid]", "Se1": "6 Sr (4 at 3.11 and 2 at 3.13 Å)", "Se2": "6 Sr (2 at 3.11 and 4 at 3.12 Å)", "Se3": "6 Sr (2 at 3.11 and 4 at 3.12 Å)"}, "lowest_mixture_of_other_formulas": [{"formula": "SrSe", "space_group": "Fm-3m", "share_of_atoms": 0.909, "formation_energy_eV_per_atom": -2.388, "structure_is_from": "the Materials Project"}, {"formula": "Sr", "share_of_atoms": 0.091}], "energy_above_that_mixture_meV_per_atom": 43}, "notes_on_the_results": {"notes": ["With a gap as narrow as this crystal's, r²SCAN+rVV10 can put the wrong valley lowest, as it does in Ge.", "Through its 5 Se, each Sr shares edges with 8 Sr, and corners with 9 Sr (Sr–Se–Sr 89 to 180°).", "No moments survive from a start with parallel spins.", "The band gap is indirect, from a point near k = (0.39, 0, 0.28) to the zone-boundary point k = (0, 1, 0). The least direct gap lies at the zone-boundary point k = (0, 1, 0). Here k is in the reciprocal axes of the conventional cell.", "In r²SCAN+rVV10, a gap as narrow as this crystal's is often half the real one, or less."]}, "run_times": {"relaxation_and_ground_state": ["The learned potential PET-MAD, first guess at the structure, which DFT may not use (11 atoms): 12 s on 4 vCPUs (AMD EPYC).", "r²SCAN+rVV10 single point (11 atoms, 3×3×3 k-mesh, spin-polarised): 24 s on 4 vCPUs (AMD EPYC).", "r²SCAN+rVV10 single point (11 atoms, 96 k-points): 9 s on 16 vCPUs (AMD EPYC).", "r²SCAN+rVV10 relaxation (11 atoms, 60 k-points, 4 steps): 8 s on 16 vCPUs (AMD EPYC).", "r²SCAN+rVV10 single point with band energies, 2 runs (11 atoms, 4×4×4 k-mesh): 13 s (bands at 45 k-points) and 16 s (bands at 95 k-points) on 16 vCPUs (AMD EPYC).", "Together these used 15 vCPU-minutes."]}}